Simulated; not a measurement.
{"formula": "C10H8B2N4F4", "space_group": "C2/m", "property": "effective masses", "method": {"name": "r²SCAN+rVV10 without spin–orbit coupling or phonons, as the bare bands' conductivity masses, averaged over each edge's carriers at 300 K", "program": "The DFT code and BoltzTraP2 26.3.1", "known_error": "We have no test on crystals of molecules, whose masses depend strongly on the functional, and whose real carriers often hop as small polarons."}, "notes": ["A carrier's mass is the harmonic mean over directions.", "The distance to the next band is the least at one k-point, among the states within 0.1 eV of the edge.", "Coordinates of k are in the reciprocal axes of the conventional cell."], "caution": "The crystal's structure or ground state is in some doubt; see the notes after the results.", "structure": {"cell": {"a": 12.081, "b": 6.543, "c": 6.919, "beta": 106.14}, "sites": [["C", "4i", 0.094, 0, 0.3464], ["C", "4i", 0.2034, 0, 0.4797], ["C", "4i", 0.3116, 0, 0.442], ["C", "4i", 0.3333, 0, 0.7752], ["C", "4i", 0.3933, 0, 0.6292], ["H", "4i", 0.0842, 0, 0.186], ["H", "4i", 0.3246, 0, 0.2938], ["H", "4i", 0.3661, 0, 0.9367], ["H", "4i", 0.4858, 0, 0.6611], ["B", "4i", 0.1201, 0, 0.7804], ["N", "4i", 0.0031, 0, 0.6012], ["N", "4i", 0.2192, 0, 0.6853], ["F", "8j", 0.1195, 0.1729, 0.8965]], "relaxed_in": "r²SCAN+rVV10", "starting_structure": "a measured one from the Crystallography Open Database"}, "values": {"electron_mass_mₑ": 1.1, "electron_masses_by_direction_mₑ": {"at 3° from a": 0.46, "along b": 2.5, "at 3° from the normal to the ab plane": 4.9}, "electron_density_of_states_mass_mₑ": 1.7, "effective_density_of_conduction_states_at_300_K_per_cm3": 5.3e+19, "conduction_bottom_at": "zone-boundary point k = (1, 0, −0.5)", "distance_to_the_next_conduction_band_eV": 1.77, "hole_mass_mₑ": 1.6, "hole_masses_by_direction_mₑ": {"at 5° from the normal to the bc plane": 0.77, "along b": 3.0, "at 5° from c": 4.4}, "hole_density_of_states_mass_mₑ": 1.9, "effective_density_of_valence_states_at_300_K_per_cm3": 6.4e+19, "valence_top_at": "zone-boundary point k = (1, 0, −0.5)", "distance_to_the_next_valence_band_eV": 0.48}, "ground_state": {"method": "r²SCAN+rVV10", "program": "dft", "energy_above_hull_meV_per_atom": 237, "magnetic_order": "none"}, "notes_on_the_results": {"notes": ["The remaining notes are on the crystal's structure and ground state.", "In our tests on crystals of molecules, so narrow a gap in r²SCAN+rVV10 was typically 25 to 40% narrower than HSE06's, which may itself be too narrow."]}, "run_times": {"this_property": ["r²SCAN+rVV10 single point with band energies, 5 runs (28 atoms, 48 k-points): from 8 s (bands at 72 k-points) to 16 s (bands at 320 k-points) on 16 vCPUs (AMD EPYC), summing to 60 s.", "BoltzTraP2, band interpolation and Boltzmann transport (28 atoms, 2 bands, 534 irreducible k-points): 5 s on 4 vCPUs (Intel Xeon).", "Together these used 16 vCPU-minutes."]}}